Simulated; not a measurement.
{"formula": "Hg4BeSe5", "space_group": "I-4", "property": "point defect", "of": {"defect": "Be vacancy"}, "method": {"name": "HSE06 supercell at one k-point, with the atoms held where r²SCAN+rVV10 left them after a search in PBEsol, and corrected for its size", "program": "VASP 6.6.1, with our DFT code for the band gap and the permittivities, and pydefect 0.10.1 for the correction"}, "notes": ["Only the nearest neighbours are listed, so longer bonds may be left out.", "The remaining notes are on the crystal's structure and ground state.", "With spin–orbit coupling a gap in r²SCAN+rVV10 is usually too narrow, so it needn't be nearer the real one than the gap without."], "caution": "Some of these results are doubtful; see the notes after them.", "values": {"host_band_gap_eV": 0.62, "stable_charges": [2, 0, -2], "further_charges_may_be_stable": true, "transition_levels": [{"charges": "+2/0", "above_valence_band_eV": 0.26, "below_conduction_band_eV": 0.36}, {"charges": "0/-2", "above_valence_band_eV": 0.48, "below_conduction_band_eV": 0.14}]}, "structure": {"cell": {"a": 9.336, "c": 5.957}, "sites": [["Hg", "8g", 0.1011, 0.2874, 0.4983], ["Be", "2a", 0, 0, 0], ["Se", "2c", 0, 0.5, 0.25], ["Se", "8g", 0.0843, 0.8201, 0.789]], "relaxed_in": "r²SCAN+rVV10", "starting_structure": "a calculated one, made by putting other elements into a structure from the Materials Project or the Crystallography Open Database and relaxing it with the learned potential PET-OMat"}, "ground_state": {"method": "r²SCAN+rVV10", "program": "our DFT code", "energy_above_hull_meV_per_atom": 35, "magnetic_order": "none"}, "notes_on_the_results": {"notes": ["Charges from +4 to −2 were calculated, in a supercell of 50 atoms whose images lie 11.1 Å apart. There, at one mean-value k-point, away from Γ, VASP relaxed 26 defect structures with PBEsol, and then, with r²SCAN+rVV10, the best at each charge that the defect held. A relaxation stops, often at its first step in the second functional, once it is predicted to gain under 4 meV more in the first or 8 meV in the second, and that gain is counted. One that runs out of steps may have up to 50 meV left. The size correction (after Kumagai and Oba) uses a static permittivity of 18.8 to 20.0 by axis, from our DFT code's perturbation theory with r²SCAN. That functional gives this crystal a direct gap of only 0.16 eV, so the permittivity is a rough one, from a coarse k-mesh that avoids the points of high symmetry.", "VASP then ran HSE06 on five of the defect's structures and on the perfect cell, with the atoms held. Those are the states that were stable in r²SCAN or might become so, and the hybrid hasn't tested any other charge. The valence-band top is the perfect cell's highest level, moved by r²SCAN's step from its k-point to the true top, and the gap of 0.6 eV is HSE06's by our DFT code. Spin–orbit coupling is left out, and may narrow that gap by up to a few tenths of an eV.", "As the Fermi level rises through the gap, the defect's charge goes from +2 to 0, then −2. (+2/0) lies 0.26 eV above the valence-band top and 0.36 eV below the conduction-band bottom. It takes more than one electron at once (negative U), and there the charge +1 lies at most 0.26 eV higher (as 0 with a free hole). (0/−2) lies 0.48 eV above the valence-band top and 0.14 eV below the conduction-band bottom. It takes more than one electron at once, and there the charge −1 lies at most 0.14 eV higher (which is what a free electron adds to the charge of 0), so the size of any negative U isn't known.", "Counting from the valence-band top, the study from r²SCAN+rVV10's energies, in the same gap, has (+2/0) at 0.13 eV; (0/−2) at 0.33 eV.", "At a charge of −2, its 4 nearest Se (at first 2.24 Å away) move about 0.1 Å inwards. At a charge of 0, its 4 nearest Se (at first 2.24 Å away) move by 0.1 to 0.4 Å inwards, and two Se have formed a bond of 2.41 Å. At a charge of +2, one Se atom nearby moves 1.7 Å towards the site, and then has 2 Se at 2.39 Å.", "At a charge of 0 or above, the vacancy's holes can bond the anions around it in many ways. So further starting structures brought those anions together, or moved one towards the empty site. The most promising new structures, if any, were also relaxed in r²SCAN+rVV10, and count where it finds them clearly lower. A still lower one isn't ruled out. That near the valence-band top, and at so high a charge, (+2/0) may not lie in the gap at all, given the error of the correction for the cell's size. That near the conduction-band bottom, and at so high a charge, (0/−2) may not lie in the gap at all, given the error of the correction for the cell's size.", "The remaining notes are on the crystal's structure and ground state.", "In r²SCAN+rVV10, a gap as narrow as this crystal's is often half the real one, or less."], "on_the_method": {"known_error": "This sort of defect wasn't checked systematically, but donors' levels deeper than 0.1 eV were 0.3 eV from measured ones on average, and anion vacancies' 0.5 eV."}}, "run_times": {"this_property": ["Our DFT code, r²SCAN single point, 2 runs (10 atoms): 8 s (32 k-points) and 15 s (160 k-points) on 4 vCPUs (AMD EPYC).", "Our DFT code, r²SCAN single point with band energies (10 atoms, 96 k-points, bands at 91 k-points): 10 s on 16 vCPUs (AMD EPYC).", "Our DFT code, r²SCAN single point with band energies, 2 runs (10 atoms, 96 k-points, bands at 3 k-points): 10 s each on 4 vCPUs (AMD EPYC).", "Our DFT code, HSE06 single point (10 atoms, 81 k-points): 86 s on 16 vCPUs (Intel Xeon).", "Our DFT code, HSE06 single point with band energies (10 atoms, 81 k-points, bands at 3 k-points): 81 s on 16 vCPUs (AMD EPYC).", "Our DFT code, r²SCAN single point with band energies (10 atoms, 81 k-points, bands at 4 k-points): 15 s on 4 vCPUs (Intel Xeon 6975P-C).", "Our DFT code, r²SCAN DFPT permittivity and Born charges with their ground state (10 atoms, 45 k-points): 12 min on 4 vCPUs (Intel Xeon 6975P-C).", "Our DFT code, r²SCAN DFPT Γ-point phonons with their ground state (10 atoms, 45 k-points): 93 min on 4 vCPUs (AMD EPYC).", "pydefect, finite-size charge corrections, 29 runs: 2 to 3 s each on 4 vCPUs, summing to 65 s.", "Its runs, timed or not, include those on the perfect crystal, and the semilocal search for the defect's structures."]}}